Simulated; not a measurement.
{"formula": "Y2CrAlC", "space_group": "P4/mmm", "property": "plasma frequency and Fermi velocity", "method": {"name": "r²SCAN", "program": "The DFT code and BoltzTraP2 26.3.1", "known_error": "In our tests on 28 metals, its plasma frequencies missed the measured ones by 13% in the median and were mostly too high, most of all in the magnets Fe and FeSn, at 1.7 and 2.6 times the measured."}, "notes": ["BoltzTraP2 interpolated the bands from 273 irreducible k-points. The sums over the Fermi surface are at 300 K, without spin–orbit coupling. The plasma frequency is Drude's, unscreened. All electrons are taken to have one mean free path λ, which isn't calculated. Correlations that make electrons heavier are left out.", "These are the figures of the magnetic order that is given, and can change much with that order.", "The remaining notes are on the crystal's structure and ground state.", "r²SCAN puts the magnetic metals Cr, Fe and Co too low in energy beside many of their compounds, so one that has been made can seem unstable, most of all where that element is among its competing phases.", "r²SCAN can give a metal moments that are too large, or that the real one lacks, and can choose the wrong order."], "values": {"plasma_frequency_eV": 2.36, "rms_fermi_velocity_1e5_m_per_s": 3.62, "resistivity_times_mean_free_path_1e-16_ohm_m2": 34.3, "lowest_plasma_frequency_eV": 1.95, "highest_plasma_frequency_eV": 3.03, "resistivity_times_mean_free_path_along_best_axis_1e-16_ohm_m2": 22.2, "resistivity_times_mean_free_path_along_worst_axis_1e-16_ohm_m2": 47.2}, "structure": {"cell": {"a": 4.986, "c": 3.919}, "sites": [["Y", "2e", 0, 0.5, 0.5], ["Cr", "1a", 0, 0, 0], ["Al", "1c", 0.5, 0.5, 0], ["C", "1b", 0, 0, 0.5]], "relaxed_in": "r²SCAN", "starting_structure": "a calculated one from the Alexandria database"}, "ground_state": {"method": "r²SCAN", "program": "dft", "energy_above_hull_meV_per_atom": 61, "magnetic_order": "antiferromagnetic"}, "notes_on_the_results": {"notes": ["The plasma frequency is 1.95 eV in the ab plane and 3.03 along c, with a root mean square of 2.36. On their own k-mesh, these sums have 0.32 states per eV and atom at the Fermi level.", "The resistivity times λ is 47.2 × 10⁻¹⁶ Ω m² in the ab plane and 22.2 along c, with a harmonic mean of 34.3."]}, "run_times": {"this_property": ["r²SCAN single point with band energies, 5 runs (10 atoms, 448 k-points, spin-polarised): from 8 s (bands at 54 k-points) to 30 s (bands at 320 k-points) on 16 vCPUs, summing to 98 s.", "BoltzTraP2, band interpolation and Boltzmann transport, 3 runs (10 atoms, 10 bands): from 5 s (54 irreducible k-points) to 6 s (273 irreducible k-points) on 4 vCPUs (AMD EPYC), summing to 16 s.", "Together these used 27 vCPU-minutes."]}}